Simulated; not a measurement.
{"formula": "LuNi4As2", "space_group": "P4_2/mnm", "property": "orbital make-up of the electronic states", "method": {"name": "r²SCAN, with Löwdin's projections of the states", "program": "our DFT code", "known_error": "In our tests on 61 crystals, our DFT code and VASP agreed within 0.05 eV on a centre and 1 point on a share nine times in ten, but another choice of orbitals often changes a share by 10 to 60% of itself, and typically moves a centre by 0.1 eV, or by 0.3 for an early metal's d and 0.7 for a metal's p."}, "notes": ["Our DFT code projects the states on free atoms' orbitals, made orthogonal by Löwdin's method, and our own script averages over energy, so counts and shares are approximate.", "A shell's centre is the mean energy of the middle 80% of its filled states, over all its element's atoms, and its marks are the means around their 10% and 90% points. Its count includes its share of the bonds, so a formally empty shell has one too.", "Energies are from the Fermi level, and states are counted down to −12 eV, or −17 for Lu 5d, As 4s and As 4p. A shell may have gaps between its marks, so its centre is a mean and needn't be a level. Weight in a distant band can pull a mark far out, and the centre too.", "Densities of states are of both spins, and are converged to about 5%, except beside narrow peaks and in dips. Those at the Fermi level are averaged over about 0.1 eV, so beside a steep edge they take in its tail.", "The rest of the states lies in shells that aren't named, such as most elements' outer s, or in no orbital, as between the atoms. Most metals' empty p shells aren't projected on, so their neighbours' counts and shares take in part of that weight.", "The d shell of Lu is wide enough to take in part of the neighbours' states, so its weight in the filled states and at the Fermi level can be too high.", "r²SCAN puts Lu's filled 4f levels too high, so their centre is too shallow.", "These states are calculated without spin–orbit coupling, which would split Lu 4f."], "structure": {"cell": {"a": 7.136, "c": 3.721}, "sites": [["Lu", "2a", 0, 0, 0], ["Ni", "8i", 0.1549, 0.588, 0], ["As", "4f", 0.2821, 0.2821, 0]], "relaxed_in": "r²SCAN", "starting_structure": "a calculated one from the Materials Project"}, "values": {"filled_shells": {"Lu 5d": {"electrons_per_atom": 2.5, "centre_eV": null, "lower_mark_eV": null, "upper_mark_eV": -0.7}, "Lu 4f": {"electrons_per_atom": 14.0, "centre_eV": -5.13, "lower_mark_eV": -5.2, "upper_mark_eV": -5.0}, "Ni 3d": {"electrons_per_atom": 8.9, "centre_eV": -2.03, "lower_mark_eV": -3.9, "upper_mark_eV": -0.7}, "As 4s": {"electrons_per_atom": 1.5, "centre_eV": -12.67, "lower_mark_eV": -13.4, "upper_mark_eV": -8.6}, "As 4p": {"electrons_per_atom": 3.8, "centre_eV": -5.0, "lower_mark_eV": -7.0, "upper_mark_eV": -1.7}}, "states_at_the_fermi_level_per_eV_per_atom": 0.64, "mean_states_per_eV_per_atom_in_ranges_from_the_fermi_level": {"−1.5 to 0 eV": 1.28, "−0.3 to 0 eV": 0.6, "0 to 0.3 eV": 0.74, "0 to 1.5 eV": 0.4}, "shares_at_the_fermi_level_percent": {"Ni 3d": 70, "As 4p": 15, "Lu 5d": 10, "As 4s": 1, "the rest": 4}, "states_at_the_fermi_level_per_eV_per_atom_of_its_element": {"Lu 5d": 0.46, "Lu 4f": 0.003, "Ni 3d": 0.78, "As 4s": 0.02, "As 4p": 0.34}}, "ground_state": {"method": "r²SCAN", "program": "our DFT code", "energy_above_hull_meV_per_atom": 0, "magnetic_order": "none"}, "notes_on_the_results": {"notes": ["Part of Lu 5d lies far down, among the s bands, which pull its lower mark down to −10.8 eV, and can pull its centre too, which comes out at −3.76 eV, so neither is given as a value.", "Within 1.5 eV of the Fermi level the density of states, per eV and atom and averaged over about 0.1 eV, is highest (1.99) at −1.15 eV. Within 1.5 eV of the Fermi level it is lowest (0.20) at +0.75 eV."]}, "run_times": {"this_property": ["Our DFT code, r²SCAN single point with density of states (14 atoms, 250 k-points, 1,458-point k-mesh for the density of states): 35 s on 16 vCPUs (AMD EPYC)."]}}